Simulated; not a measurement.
{"formula": "Ca2Au3Si", "space_group": "Pmm2", "property": "relaxed structure and formation energy", "method": {"name": "r²SCAN", "program": "our DFT code", "known_error": "On alloys and other crystals with few anions or none in our tests, it missed measured formation enthalpies by 0.05 eV per atom and volumes by 1.5% on average. Its competing phases and elements may have used any of our builds. Put on one zero, their energies agreed within 0.13 meV per atom in nine of ten, but about one magnetic run in fifty ended in another state."}, "notes": ["A learned potential took the relaxation's first steps, and DFT finished it. No distortion of lower symmetry was looked for, except any that an order of spins or orbitals brings, so the crystal may be unstable against one.", "The values with spin–orbit coupling rest on a further run, with no atom moved. All the others leave it out. In our tests on six compounds, our DFT code and VASP differed by 0.01 eV per atom on average in the coupling's effect on the formation energy.", "The hull is built from a list of measured and predicted phases of these elements, in the same method. Most of those were relaxed by a learned potential and then loosely by DFT, which in a few left the potential's cell as it was.", "In our tests the cohesive energies of 22 transition metals missed by 0.4 eV per atom on average, and a compound carries its elements' errors in proportion.", "The states at the Fermi level are averaged over about 0.1 eV.", "A label such as Ca1 counts that element's sites, in the structure's order.", "The formation energy is relative to fcc Ca, fcc Au and diamond Si."], "structure": {"cell": {"a": 3.692, "b": 4.506, "c": 7.844}, "sites": [["Ca", "1a", 0, 0, 0], ["Ca", "1b", 0, 0.5, 0.4811], ["Au", "1c", 0.5, 0, 0.3309], ["Au", "1c", 0.5, 0, 0.6859], ["Au", "1d", 0.5, 0.5, 0.1255], ["Si", "1d", 0.5, 0.5, 0.8105]], "relaxed_in": "r²SCAN", "before_relaxation": {"source": "a calculated one from the Alexandria database", "space_group": "Pmm2", "cell": {"a": 3.707, "b": 4.54, "c": 7.929}, "sites": [["Ca", "1a", 0, 0, 0], ["Ca", "1b", 0, 0.5, 0.4833], ["Au", "1c", 0.5, 0, 0.3325], ["Au", "1c", 0.5, 0, 0.6866], ["Au", "1d", 0.5, 0.5, 0.1257], ["Si", "1d", 0.5, 0.5, 0.8116]]}}, "values": {"formation_energy_eV_per_atom": -0.73, "energy_above_hull_meV_per_atom": 33, "cohesive_energy_eV_per_atom": 3.91, "band_gap_eV": 0.0, "states_at_fermi_level_per_eV_per_atom": 0.35, "unenhanced_sommerfeld_coefficient_mJ_per_K2_per_mol_of_atoms": 0.83, "density_g_per_cm3": 8.9, "volume_Å3_per_atom": 21.75, "magnetic_order": "none", "formation_energy_with_spin_orbit_eV_per_atom": -0.743, "band_gap_with_spin_orbit_eV": 0.0, "states_at_fermi_level_with_spin_orbit_per_eV_per_atom": 0.37, "dimensions_of_bonding": 3, "is_polar": true, "nearest_neighbours_Å": {"Au–Si": 2.46, "Au–Au": 2.77, "Ca–Au": 3.07}, "neighbours": {"Ca1": "8 Au (4 at 3.07, 2 at 3.08 and 2 at 3.19 Å) and 4 Si at 3.27 Å", "Ca2": "10 Au (4 at 3.14, 4 at 3.33 and 2 at 3.34 Å), 2 Si at 3.18 Å and 2 Ca at 3.69 Å", "Au1": "3 Au (2 at 2.77 and 1 at 2.78 Å) and 6 Ca (4 at 3.14 and 2 at 3.19 Å)", "Au2": "2 Si at 2.46 Å (133° apart), 1 Au at 2.78 Å and 6 Ca (2 at 3.08 and 4 at 3.33 Å)", "Au3": "1 Si at 2.47 Å, 2 Au at 2.77 Å and 6 Ca (4 at 3.07 and 2 at 3.34 Å)", "Si": "3 Au (2 at 2.46 and 1 at 2.47 Å) and 6 Ca (2 at 3.18 and 4 at 3.27 Å)"}, "shortest_distances_of_other_pairs_Å": {"Si–Si": 3.69}, "lowest_mixture_of_other_formulas": [{"formula": "Ca4Au5Si3", "space_group": "Cm", "share_of_atoms": 0.667, "formation_energy_eV_per_atom": -0.759, "structure_is_by_analogy": true}, {"formula": "CaAu2", "space_group": "Imma", "share_of_atoms": 0.333, "formation_energy_eV_per_atom": -0.763, "structure_is_from": "the Materials Project"}], "energy_above_that_mixture_meV_per_atom": 30}, "notes_on_the_results": {"notes": ["The crystal lies 33 meV per atom above another structure of this formula, one built by analogy with a form of Ca₂Au₃Zn, in space group Cm. That structure has a formation energy of −0.764 eV per atom and 21.2 Å³ per atom, and is listed with 6 atoms in its primitive cell. On its own mesh of k-points, that structure's gap is zero in r²SCAN.", "The relaxed crystal is itself among the listed phases, one from Alexandria.", "No lower state came from starting with parallel spins."]}, "run_times": {"relaxation_and_ground_state": ["The learned potential PET-MAD, first guess at the structure, which DFT may not use (6 atoms): 13 s on 4 vCPUs (AMD EPYC).", "Our DFT code, r²SCAN single point, 5 runs (6 atoms): from 8 s (252 k-points, light settings) to 21 s (252 k-points, spin-polarised, light settings) on 4 vCPUs (AMD EPYC), summing to 76 s.", "Our DFT code, r²SCAN relaxation (6 atoms, 280 k-points, 5 steps): 22 s on 4 vCPUs (AMD EPYC).", "Our DFT code, r²SCAN relaxation (6 atoms, 700 k-points, 5 steps): 14 s on 16 vCPUs (AMD EPYC).", "Our DFT code, r²SCAN single point with band energies (6 atoms, 336 k-points, bands at 293 k-points): 11 s on 16 vCPUs (AMD EPYC).", "Our DFT code, r²SCAN single point with density of states (6 atoms, 128 k-points, 1,024-point k-mesh for the density of states): 15 s on 4 vCPUs (AMD EPYC).", "Our DFT code, r²SCAN+SOC single point with density of states (6 atoms, 128 k-points, 1,024-point k-mesh for the density of states): 25 s on 16 vCPUs (AMD EPYC).", "Together these used 22 vCPU-minutes."]}}